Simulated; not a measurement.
{"formula": "Mg3N2", "space_group": "Ia-3", "property": "point defect", "of": {"defect": "Li on Mg's site"}, "method": {"name": "r²SCAN supercell at one k-point, searched from several starting structures in PBEsol, corrected for its size, and set against HSE06's band edges", "program": "VASP 6.6.1, with our DFT code for the band edges and the permittivity, and pydefect 0.10.1 for the correction", "known_error": "Twenty-four acceptors' levels were 0.26 eV from measured ones on average, and mostly too deep, and localised holes were up to 0.8 eV too deep; formation energies were 0.5 eV off for Schottky and Frenkel pairs, nearly all in halides, and a like calculation of neutral oxygen vacancies was 0.8 eV off."}, "notes": ["Charges from +1 to −1 were calculated, in a supercell of 80 atoms whose images lie 9.9 Å apart. There, at one mean-value k-point, away from Γ, VASP relaxed six defect structures with PBEsol, and then, with r²SCAN, the best at each charge that the defect held. A relaxation stops, often at its first step in the second functional, once it is predicted to gain under 4 meV more in the first or 8 meV in the second, and that gain is counted. One that runs out of steps may have up to 50 meV left. The size correction (after Kumagai and Oba) uses a static permittivity of 9.7.", "Aligned by the mean electrostatic potential, HSE06's valence-band top lies 0.60 eV below r²SCAN's, and its conduction-band bottom 0.06 eV below r²SCAN's, whose gap is 2.21 eV with the supercell's settings. Unless it is said below, a deep level stays put while those edges move, so its depth changes by that edge's shift.", "N₂ is taken as no richer than at 1000 K and 1 bar, and all else is at 0 K.", "The remaining notes are on the crystal's structure and ground state.", "The gap in r²SCAN is typically 20 to 30% too narrow, by our tests."], "caution": "Some of these results are doubtful; see the notes after them.", "values": {"host_band_gap_eV": 2.75, "stable_charges": [0, -1], "further_charges_may_be_stable": true, "transition_levels": [{"charges": "0/-1", "above_valence_band_eV": 0.88, "below_conduction_band_eV": 1.88, "kind": "hole localised at the defect"}], "formation_energy_with_fermi_level_at_valence_band_top_eV": {"0": 1.93, "-1": 2.8}, "formation_energy_with_fermi_level_in_mid_gap_eV": 1.42, "growth_for_these_energies": {"favours_the_defect": "most", "chemical_potentials_from_elements_at_0_K_eV": {"Li": -0.45, "Mg": -0.85}, "in_equilibrium_with": ["N₂ gas at 1000 K and 1 bar", "solid LiMgN from the Materials Project"]}, "unpaired_electrons": {"0": 1, "-1": 0}, "capture_of_a_carrier": {"charge_before": 0, "captures": "electron", "zero_phonon_line_eV": 1.88, "relaxation_energy_eV": 0.47, "mean_phonon_energy_meV": 62, "huang_rhys_factor": 7.5, "classical_barrier_to_nonradiative_capture_eV": 1.07, "emission_peak_if_radiative_eV": 1.41, "emission_width_at_300_K_eV": 0.44}}, "structure": {"cell": {"a": 9.932}, "sites": [["Mg", "48e", 0.0978, 0.139, 0.6323], ["N", "8a", 0, 0, 0], ["N", "24d", 0.2808, 0, 0.25]], "relaxed_in": "r²SCAN", "starting_structure": "a calculated one from the Materials Project"}, "ground_state": {"method": "r²SCAN", "program": "our DFT code", "energy_above_hull_meV_per_atom": 0, "magnetic_order": "none"}, "notes_on_the_results": {"notes": ["At the level (0/−1) the hole is localised on a single N (one with 1 Li and 5 Mg neighbours). Its energy is taken from the orbital that it empties, in the distorted cell with that orbital filled, since r²SCAN would spread it out, and moves with the valence-band top from r²SCAN to HSE06. It isn't known whether the defect can turn positive, since no starting structure put a second hole into the first one's distortion.", "At a charge of −1, it has 4 N at 2.11 to 2.26 Å, where Mg had 4 N at 2.08 to 2.17 Å. At a charge of 0 the defect has the localised hole. 53% of its orbital is on one N, with 14% in all on two more N nearby. The first N's 5 bonds to Mg, of 2.06 to 2.13 Å, lengthen by between 0.03 and 0.07 Å, and its bond to Li, of 2.26 Å, lengthens by 0.26 Å.", "At a charge of 0 the defect can capture an electron from the conduction-band bottom, which frees 1.88 eV. The atoms then move, by 1.0 amu^½ Å in mass-weighted distance, and give 0.47 eV to phonons, so the emission peaks at 1.41 eV. Of that relaxation, 0.18 eV is the correction for the cell's size, mostly for the ions' polarisation beyond it. The motion and its forces are only those within the cell. By the forces that set off that motion, the phonons' mean energy is 62 meV, and so the Huang–Rhys factor is 7.5. That makes the band 0.40 eV wide at half its height in the cold, and 0.44 eV at 300 K. The two states' parabolas cross 1.1 eV up, which is the classical barrier to capture without light. Any error in HSE06's gap passes into these energies. Stiff modes rule the phonons' mean energy, so the Huang–Rhys factor is a lower bound. In our tests in GaN, this method's emission peaks were 0.15 to 0.9 eV too low.", "Only the nearest neighbours are listed, so longer bonds may be left out. HSE06 often makes so wide a gap too narrow, by a few tenths of an eV or, in the widest, by over 2 eV, so levels may lie further from one edge or both than is given, and one just inside the true gap may be missed. The edges' error also passes into the formation energies of charged states, and of those with a shallow or localised carrier."]}, "run_times": {"this_property": ["Our DFT code, r²SCAN single point (40 atoms, 3×3×3 k-mesh): 6 s on 4 vCPUs (Intel Xeon).", "Our DFT code, HSE06 single point with band energies (40 atoms, 3×3×3 k-mesh, bands at 1 k-point): 51 s on 16 vCPUs (AMD EPYC).", "Our DFT code, r²SCAN single point with band energies (40 atoms, 32 k-points, bands at 4 k-points): 11 s on 4 vCPUs (Intel Xeon).", "Our DFT code, r²SCAN DFPT Γ-point phonons, permittivity and Born charges with their ground state (40 atoms, 32 k-points, 32-point k-mesh for the density and further k-points of its own for the field's response): 98 s on 16 vCPUs (AMD EPYC).", "pydefect, finite-size charge corrections, 12 runs: 2 to 6 s each on 4 vCPUs, summing to 41 s.", "Its runs, timed or not, include those on the perfect crystal, and any on an element, but not those behind its hull of competing phases."]}}